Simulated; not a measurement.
{"property": "capture of carriers at a defect's level", "host": "hexagonal La₂O₃", "formula": "La2O3", "space_group": "P-3m1", "defect": "C on a site of O", "symbol": "C_O", "level": "(+1/0)", "method": "Every value is calculated by DFT, and not measured, in our plane-wave PAW DFT code. Each is under its method's name: the screened hybrid HSE06; DD-r²SCAN, which is r²SCAN with a share of 1/ε∞ = 0.225 of unscreened exact exchange; the middle-range hybrid HISS; or plain r²SCAN, whose gap is too narrow. The cell has 120 sites, on r²SCAN's lattice, with one mean-value k-point and smooth cutoffs centred on 510 eV (HSE06 and HISS) and 540 eV (DD-r²SCAN and r²SCAN). Each charge's start came from a search of many sites, shapes and spins in r²SCAN and HSE06, on an earlier build. HSE06 relaxed those starts. To find two states that a downhill path joins, one charge's structure is then given the other charge and relaxed. Each method relaxed both states at those spins, and followed each along the line through the minima, with closed shells kept unpolarised. Lower electronic states were searched for at both minima's structures, and not at the other points. The points take a looser SCF tolerance than the default, which moved a test's energy by under 0.2 meV. Where the carrier leaves its orbital on the defect, the difference of the two curves is extended as a straight line. Levels have Kumagai and Oba's correction (Phys. Rev. B 89, 195205), and count from that method's own band edges. The ions beyond the cell are added, as a second vibration that a point charge displaces, to the relaxation energies, Huang–Rhys factors, light, barriers and cross-sections. Cross-sections follow Alkauskas, Yan and Van de Walle (Phys. Rev. B 90, 075202), on each method's anharmonic curves. All take HSE06's electron–phonon coupling with the bands within 26 meV of the edge, uncorrected for the cell's charge, and a point charge's Sommerfeld factor at HSE06's harmonic mean mass. That analysis is by our own code. There is no spin–orbit coupling, dispersion term, vibrational entropy or narrowing of the gap by vibrations.", "lab_check": {"result": "This kind missed most of the marks that were set before it was compared with measurements. Only its levels passed. The figures are HSE06's, mostly for Si, Ge and GaN, and no gate oxide or silicon nitride was checked.", "levels": "Passed in HSE06 and DD-r²SCAN, and missed in the other two. 55 of 57 were found, and missed by 0.13 eV on average (10% of the gap), and by up to 0.67. DD-r²SCAN's missed by 0.13, HISS's by 0.18 and r²SCAN's by 0.28. Differences within a host missed by 0.14 eV, which is 90% of their mean size, though those over 0.2 eV had the right sign in 93% of pairs. The only three in oxides (Ga₂O₃ and ZnO) were all about 0.4 eV too shallow (34 to 71% of their depth). HSE06's gaps of GaN and AlN are 8% too narrow, and the other hybrids' 5 to 16% too wide. Oxides' gaps may be further off.", "relaxation_energies": "Missed. 20 were too large by 0.17 eV on average (53% of the measured mean), as an offset and not a factor, and the other hybrids' were larger still. In GaN about 0.07 eV of that comes from how the measured ones are defined. Changes within a host were good to 28%, and those over 0.1 eV had the right sign in 96% of pairs. Ten phonon energies were 37% too low, largely as they leave out the ions beyond the cell.", "light": "Missed. All 16 energies were too low, by 0.45 eV on average (17%; DD-r²SCAN's missed by 12% and HISS's by 11%) and by up to 1.3 in ZnO, though changes over 0.2 eV within a host all had the right sign. Ten widths in GaN were within 11% on average, but their order was unreliable.", "cross_sections": "Missed badly. 30 of 44 got a value. The 16 that release under three times their relaxation energy were off by a median factor of 10, and by up to 10⁵. The other 14 were off by a median factor of about 6,000, and by up to 10¹⁰ or more, nearly all too low, as were all 7 at attractive centres.", "barriers": "Missed. The cross-sections' own had a value for only 11, which missed by 0.02 eV on average, or as much as their size. Of the 16 classical barriers on the curves, 8 were under 0.1 eV, and the rest were 0.12 to 2.3 eV. So a high barrier or a small cross-section here doesn't show that the real capture is slow."}, "known_error": "A random sample, of 69 levels of 25 defects, was repeated in HSE06 in a cell about twice as large, at one k-point. In gaps over 2 eV the levels moved by 0.3% of the gap on average, the relaxation energies by 1.5% of their mean and the barriers by 5% of theirs. In narrower gaps those were 1.3%, 7% and 27%, the last mostly in a few cases. Cross-sections typically moved under twofold, but at worst by over 10⁵ (in Ge). By the later, fuller set of those repeats, about one in nine distances between the minima, and one in seven Huang–Rhys factors, moved by 10% or more. Searching 26 crossings in all coordinates changed their barriers by about 20% of their mean, and lowered 5 by over 0.1 eV. In a small cell, VASP's HSE06 repeated 172 sums of the two relaxation energies to 0.3% of their mean in the wider gaps, and to 0.5% in the narrower. In one more it ended in another electronic state, and was 55% higher. A barrier that rests on an extended curve is rough. Searching 61 defects again, with three times the random moves, found a lower state at 7 of their 183 stable charges (4%).", "definitions": "Q is the mass-weighted distance along the straight line from the higher charge's minimum (x = 0) to the lower's (x = 1). A charge's relaxation energy is its energy at the other's structure above its own minimum. Its phonon energy is from the cell's curvature along Q about that minimum, and its Huang–Rhys factor counts the phonons in its relaxation. A barrier on the curves is the least classical energy at which the two states meet, with the carrier at its band's edge. Tunnelling or a crossing off the line can make a real activation energy far lower, and a repulsive centre's field adds to it. Marcus's is (released − λ)²/4λ, for the mean relaxation energy λ, where the two are within twofold. A capture is inverted if it releases more than the final charge's relaxation energy. Light's energies are vertical ones, between the level and that band's edge. They're given where they lie in the gap and both charges keep the carrier on the defect, and don't show that it glows. A width is at half height, for a Gaussian. It takes one vibration along the line for all those in the cell, and so is narrower than they would give wherever soft and stiff ones both take part. A cross-section is for direct capture by many phonons alone, into one final structure, and is the coefficient over √(3kT/m), with the density-of-states mass. It leaves out capture through excited or hydrogen-like states, other vibrations, Auger capture and light, so a real one can be far larger. The carrier is taken to be in its band, though many oxides trap holes by themselves. A host's atom between the sites, with an empty site beside it, has sometimes just swung aside by about 1 Å, with its bonds whole. A small v is a vacancy.", "notes_with_values_in_HSE06_unless_they_name_another_method": ["In this host HSE06 traps a hole with no defect, about 0.29 eV from its band's edge. So a defect binds one only by as much as its level is deeper than that."], "band_gap_eV": {"HSE06": 5.24, "DD-r²SCAN": 6.03, "HISS": 5.89, "r²SCAN": 4.23}, "level_above_valence_band_eV": {"HSE06": 4.42, "DD-r²SCAN": 4.86, "HISS": 5.0, "r²SCAN": 3.68}, "distance_between_the_minima_u½Å": {"HSE06": 4.41, "DD-r²SCAN": 4.46, "HISS": 4.4, "r²SCAN": 4.34}, "longest_move_of_an_atom_Å": {"HSE06": 0.33, "DD-r²SCAN": 0.34, "HISS": 0.34, "r²SCAN": 0.34}, "part_of_each_relaxation_energy_from_ions_beyond_the_cell_eV": 0.31, "states": [{"charge": 1, "net_spin_μB": 1, "structure_in_HSE06": "One O lies between the sites, with 1 C at 1.43 Å and 3 La at 2.34 to 2.57 Å. One C lies on a 6-fold site of O, with 1 O at 1.43 Å and 6 La at 2.73 to 2.92 Å. A 4-fold site of O is empty, 1.61 Å from the O and 2.95 Å from the C. Those two atoms are 1.43 Å apart.", "relaxation_energy_eV": {"HSE06": 1.14, "DD-r²SCAN": 1.2, "HISS": 1.23, "r²SCAN": 1.08}, "phonon_energy_meV": {"HSE06": 20, "DD-r²SCAN": 20, "HISS": 20, "r²SCAN": 19}, "Huang_Rhys_factor": {"HSE06": 48.0, "DD-r²SCAN": 49.0, "HISS": 50.0, "r²SCAN": 45.0}}, {"charge": 0, "net_spin_μB": 2, "structure_in_HSE06": "One O lies between the sites, with 1 C at 1.40 Å and 3 La at 2.34 to 2.44 Å. One C lies on a 6-fold site of O, with 1 O at 1.40 Å and 6 La at 2.65 to 2.96 Å. A 4-fold site of O is empty, 1.93 Å from the O and 3.16 Å from the C. Those two atoms are 1.40 Å apart.", "relaxation_is_a_rough_one_from_an_extended_curve_in": "HSE06, DD-r²SCAN, HISS and r²SCAN", "relaxation_energy_eV": {"HSE06": 1.1, "DD-r²SCAN": 1.19, "HISS": 1.2, "r²SCAN": 0.95}, "phonon_energy_meV": {"HSE06": 19, "DD-r²SCAN": 20, "HISS": 21, "r²SCAN": 19}, "Huang_Rhys_factor": {"HSE06": 46.0, "DD-r²SCAN": 49.0, "HISS": 48.0, "r²SCAN": 39.0}}], "electron_capture": {"reaction": "C_O(+1) + e⁻ → C_O(0)", "centre": "attractive", "energy_released_eV": {"HSE06": 0.82, "DD-r²SCAN": 1.17, "HISS": 0.89, "r²SCAN": 0.54}, "barrier_rests_on_an_extended_curve_in": "HSE06, DD-r²SCAN, HISS and r²SCAN", "barrier_on_the_curves_eV": {"HSE06": 0.02, "DD-r²SCAN": 0.0, "HISS": 0.02, "r²SCAN": 0.05}, "Marcus's_barrier_eV": {"HSE06": 0.02, "DD-r²SCAN": 0.0, "HISS": 0.02, "r²SCAN": 0.06}, "absorbed_light_that_frees_the_carrier_eV": {"HSE06": 1.97, "DD-r²SCAN": 2.37, "HISS": 2.12, "r²SCAN": 1.62}, "doubts_on_the_cross_section": "A value over 4.1e-14 cm² passes what s-wave scattering allows at 300 K, so it only shows that the capture is very fast.", "direct_multiphonon_cross_section_at_300_K_cm²": {"HSE06": 4.5e-14, "DD-r²SCAN": 1e-13, "HISS": 3.8e-14, "r²SCAN": 1.3e-14}, "its_range_among_the_hybrids_in_decades": 0.4, "in_HSE06": {"coupling_eV_per_u½Å": 0.018, "coupling_taken_at": "C_O(0)", "Sommerfeld_factor_at_300_K": 6.4, "coefficient_at_300_K_cm³_per_s": 5.2e-07, "cross_section_cm²": {"150 K": 8.5e-14, "450 K": 3e-14}, "its_activation_energy_near_300_K_eV": -0.02}}, "hole_capture": {"reaction": "C_O(0) + h⁺ → C_O(+1)", "centre": "neutral", "energy_released_eV": {"HSE06": 4.42, "DD-r²SCAN": 4.86, "HISS": 5.0, "r²SCAN": 3.68}, "barrier_rests_on_an_extended_curve_in": "HSE06, DD-r²SCAN, HISS and r²SCAN", "barrier_on_the_curves_eV": {"HSE06": "over 2.5", "DD-r²SCAN": "over 2.5", "HISS": "over 2.5"}, "Marcus's_barrier_eV": {"HSE06": 2.42, "DD-r²SCAN": "over 2.5", "HISS": "over 2.5", "r²SCAN": 1.76}, "emitted_light_eV": {"HSE06": 3.27, "DD-r²SCAN": 3.67, "HISS": 3.77, "r²SCAN": 2.61}, "its_width_at_0_K_eV": {"HSE06": 0.44, "DD-r²SCAN": 0.44, "HISS": 0.45, "r²SCAN": 0.43}, "doubts_on_the_cross_section": "In HSE06 the capture releases over three times its relaxation energy, where one vibration gives far too little, and other routes usually take over.", "direct_multiphonon_cross_section_at_300_K_cm²": {"HSE06": "under 1e-24", "DD-r²SCAN": "under 1e-24", "HISS": "under 1e-24", "r²SCAN": "under 1e-24"}, "in_HSE06": {"coupling_eV_per_u½Å": 0.0076, "coupling_taken_at": "C_O(0)", "Sommerfeld_factor_at_300_K": 1.0}}, "agreement_between_methods": {"the_level_lies": {"in the gap's upper half": "HSE06, DD-r²SCAN, HISS and r²SCAN"}, "the_lower_barrier_on_the_curves_is": {"the electron's": "HSE06, DD-r²SCAN, HISS and r²SCAN"}, "the_electron's_capture_is": {"not inverted": "HSE06, DD-r²SCAN, HISS and r²SCAN"}, "the_hole's_capture_is": {"inverted": "HSE06, DD-r²SCAN, HISS and r²SCAN"}, "range_of_λ_among_the_hybrids_as_percent_of_its_mean": 8}, "atoms_in_HSE06": {"orbital_that_takes_the_carrier": "By Löwdin's projections at x = 0.5 and one k-point, which can make like atoms differ, it has 28% on La5 (mostly d), 23% on La3 (mostly d), 12% on La2 (mostly d) and 12% on La1 (mostly d), and 4% on the half of the atoms that is furthest from the defect.", "bonds_and_near_distances_that_change_most_Å_from_+1_to_0": ["O1–La3 3.292 → 3.517", "La4–C1 2.769 → 2.965", "O1–La4 2.574 → 2.435", "O7–La3 2.452 → 2.590", "La5–O6 2.543 → 2.674", "La8–C1 2.915 → 2.787"], "columns": "atom | place at x = 0, in Å from the defect's middle | move to x = 1, in Å | moments at x = 0 and 1, in μB | Bader charges likewise", "nearest_atoms": ["C1 | 0.00 -1.13 0.90 | 0.00 -0.21 0.09 | 0.53 0.52 | -0.66 -0.61", "O1 | 0.00 0.12 0.22 | 0.00 -0.16 0.29 | 0.14 0.18 | -1.29 -1.34", "La1 | 2.22 -0.23 -0.42 | -0.10 0.01 -0.04 | 0.02 0.16 | 2.07 2.02", "La2 | -2.22 -0.23 -0.42 | 0.10 0.01 -0.04 | 0.02 0.16 | 2.07 2.02", "La3 | 0.00 3.37 -0.33 | 0.00 -0.01 -0.11 | 0.00 0.23 | 2.12 1.96", "O2 | 0.00 3.05 -2.69 | 0.00 0.18 -0.17 | 0.00 0.02 | -1.41 -1.42", "La4 | 0.00 1.03 2.63 | 0.00 0.07 0.03 | 0.09 0.07 | 2.12 2.13", "La5 | 0.00 0.98 -3.81 | 0.00 0.03 0.14 | 0.00 0.26 | 2.12 1.81", "O3 | 1.89 -0.06 -2.80 | 0.05 -0.06 -0.08 | 0.00 0.02 | -1.41 -1.42", "O4 | -1.88 -0.06 -2.80 | -0.05 -0.06 -0.07 | 0.00 0.02 | -1.41 -1.42", "La6 | 0.00 -3.51 -0.51 | 0.00 -0.03 0.00 | 0.08 0.08 | 2.11 2.09", "La7 | -2.02 -2.40 2.58 | 0.02 -0.02 0.02 | 0.03 0.04 | 2.10 2.09", "La8 | 2.02 -2.40 2.58 | -0.02 -0.02 0.02 | 0.03 0.04 | 2.10 2.09", "O5 | 2.05 2.26 1.02 | -0.03 0.03 0.05 | 0.00 0.00 | -1.47 -1.47", "O6 | 0.00 -1.22 -5.09 | 0.00 -0.03 -0.01 | 0.00 0.00 | -1.46 -1.47", "O7 | 0.00 5.45 0.96 | 0.00 0.05 0.04 | 0.00 0.01 | -1.45 -1.46"]}, "curves_in_HSE06": {"columns": "x | Q in u½Å | the cell's energy in eV above its own minimum, of C_O(+1) | of C_O(0). Brackets mark a point that the curve leaves out, as one charge's electrons are changing their state there or before it, and a dash one that wasn't obtained.", "points": ["-1.62 | -7.16 | 2.609 | –", "-1.21 | -5.33 | 1.410 | –", "-0.80 | -3.55 | 0.610 | –", "-0.40 | -1.76 | 0.147 | (0.900)", "0.00 | 0.00 | 0.000 | (0.733)", "0.25 | 1.10 | 0.055 | 0.457", "0.50 | 2.20 | 0.215 | 0.211", "0.75 | 3.31 | 0.477 | 0.054", "1.00 | 4.41 | 0.836 | 0.000", "1.40 | 6.19 | 1.611 | 0.146", "1.82 | 8.02 | 2.635 | 0.603", "2.24 | 9.89 | (3.516) | 1.402", "2.69 | 11.85 | – | 2.601"]}, "host_crystal": {"primitive_cell_Å": ["3.9352 0.0000 0.0000", "-1.9676 3.4080 0.0000", "0.0000 0.0000 6.1270"], "supercell_matrix": [[2, 4, 0], [2, -2, 0], [-1, -2, -2]], "nearest_image_Å": 13.6, "means_over_directions_in_r²SCAN": {"optical_permittivity": 4.45, "static_permittivity": 26.2, "mean_longitudinal_optical_phonon_meV": 64}, "masses_of_one_band_and_valley_in_HSE06": {"electron": {"density_of_states": 1.0, "harmonic_mean": 1.0}, "hole": {"density_of_states": 2.3, "harmonic_mean": 1.9}}}, "notes_on_the_results": {"notes_with_values_in_HSE06_unless_they_name_another_method": ["C_O(+1) is never the lowest charge (a negative U), by at least 0.01 eV: +2 and 0 are equal at 2.98 eV from the valence band's edge.", "This C_O(0) lies 1.45 eV above the lowest that was found at that charge, and so is metastable. The level between the two charges' lowest states is at 2.97 eV from the valence band's edge."]}, "run_times": ["HSE06 relaxation and search for lower electronic states in our DFT code, 4 runs (120 atoms): 27 to 76 s each on one H100.", "HSE06 in our DFT code: both charges' relaxations, the points of both curves, and the searches for lower electronic states (120 atoms): 240 s on one H100.", "HSE06 relaxation of the perfect supercell, and band edges in the primitive cell, in our DFT code (120 atoms): 19 s on one H200.", "HSE06 electron–phonon couplings with the band edges in our DFT code (120 atoms): 252 s on one H100.", "DD-r²SCAN in our DFT code: both charges' relaxations, the points of both curves, and the searches for lower electronic states (120 atoms): 258 s on one H100.", "DD-r²SCAN relaxation of the perfect supercell, and band edges in the primitive cell, in our DFT code (120 atoms): 19 s on one H200.", "HISS in our DFT code: both charges' relaxations, the points of both curves, and the searches for lower electronic states (120 atoms): 246 s on one H100.", "HISS relaxation of the perfect supercell, and band edges in the primitive cell, in our DFT code (120 atoms): 31 s on one H200.", "r²SCAN in our DFT code: both charges' relaxations, the points of both curves, and the searches for lower electronic states (120 atoms): 1,292 s on 32 vCPUs (AMD EPYC 9755).", "r²SCAN relaxation of the perfect supercell, and band edges in the primitive cell, in our DFT code (120 atoms): 18 s on 32 vCPUs (AMD EPYC)."]}